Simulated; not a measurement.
{"formula": "RbMnThS3", "space_group": "Cmcm", "property": "orbital make-up of the electronic states", "method": {"name": "r²SCAN+rVV10, with Löwdin's projections of the states", "program": "our DFT code", "known_error": "In our tests on 61 crystals, our DFT code and VASP agreed within 0.05 eV on a centre and 1 point on a share nine times in ten, but another choice of orbitals often changes a share by 10 to 60% of itself, and typically moves a centre by 0.1 eV, or by 0.3 for an early metal's d and 0.7 for a metal's p."}, "notes": ["Our DFT code projects the states on free atoms' orbitals, made orthogonal by Löwdin's method, and our own script averages over energy, so counts and shares are approximate.", "A shell's centre is the mean energy of the middle 80% of its filled states, over all its element's atoms, and its marks are the means around their 10% and 90% points. Its count includes its share of the bonds, so a formally empty shell has one too.", "Energies are from the Fermi level, and states are counted down to −12 eV, or −17 for Rb 4p, Th 6d and S 3p. A shell may have gaps between its marks, so its centre is a mean and needn't be a level. Weight in a distant band can pull a mark far out, and the centre too.", "Densities of states are of both spins, and are converged to about 5%, except beside narrow peaks and in dips. Those at the Fermi level are averaged over about 0.1 eV, so beside a steep edge they take in its tail.", "The empty d shell of Rb isn't projected on, though those of Ca, Sr and Ba are. So the other atoms' figures take in part of that weight, and can read up to about a fifth higher than they would beside one of those three.", "The rest of the states lies in shells that aren't named, such as most elements' outer s, or in no orbital, as between the atoms. Most metals' empty p shells aren't projected on, so their neighbours' counts and shares take in part of that weight.", "The d shell of Th is wide enough to take in part of the neighbours' states, so its weight in the filled states and at the Fermi level can be too high.", "The f shell of Th is empty in the free atom, so its count is mixed in from other states, and its weight in the filled states and at the Fermi level depends much on the projection.", "These states are calculated without spin–orbit coupling, which would split Rb 4p, Th 5f and Th 6d.", "The remaining notes are on the crystal's structure and ground state.", "Without a U, r²SCAN+rVV10 can turn an insulating sulfide or selenide with moments into a metal, as r²SCAN did GaV₄S₈ in our tests, though most such metals had no gap in HSE06 either.", "r²SCAN+rVV10 can give a metal moments that are too large, or that the real one lacks, and can choose the wrong order."], "caution": "The crystal's structure or ground state is in some doubt; see the notes after the results.", "structure": {"cell": {"a": 4.136, "b": 14.32, "c": 10.715}, "sites": [["Rb", "4c", 0, 0.2616, 0.25], ["Mn", "4c", 0, 0.534, 0.25], ["Th", "4a", 0, 0, 0], ["S", "4c", 0, 0.9445, 0.25], ["S", "8f", 0, 0.3753, 0.5643]], "relaxed_in": "r²SCAN+rVV10", "starting_structure": "a calculated one from the Open Quantum Materials Database"}, "values": {"filled_shells": {"Rb 4p": {"electrons_per_atom": 6.0, "centre_eV": -12.48, "lower_mark_eV": -12.7, "upper_mark_eV": -12.4}, "Mn 3d": {"electrons_per_atom": 5.5, "centre_eV": -3.36, "lower_mark_eV": -5.3, "upper_mark_eV": -1.4}, "Th 6d": {"electrons_per_atom": 2.5, "centre_eV": null, "lower_mark_eV": null, "upper_mark_eV": -0.9}, "Th 5f": {"electrons_per_atom": 0.6, "centre_eV": -3.21, "lower_mark_eV": -5.1, "upper_mark_eV": -0.7}, "S 3p": {"electrons_per_atom": 4.7, "centre_eV": -4.42, "lower_mark_eV": -5.8, "upper_mark_eV": -2.8}}, "states_at_the_fermi_level_per_eV_per_atom": 0.2, "mean_states_per_eV_per_atom_in_ranges_from_the_fermi_level": {"−1.5 to 0 eV": 0.11, "−0.3 to 0 eV": 0.17, "0 to 0.3 eV": 0.21, "0 to 1.5 eV": 0.68}, "shares_at_the_fermi_level_percent": {"Mn 3d": 46, "Th 6d": 24, "Th 5f": 16, "S 3p": 5, "the rest": 9}, "states_at_the_fermi_level_per_eV_per_atom_of_its_element": {"Mn 3d": 0.55, "Th 6d": 0.29, "Th 5f": 0.2, "S 3p": 0.02}}, "ground_state": {"method": "r²SCAN+rVV10", "program": "our DFT code", "energy_above_hull_meV_per_atom": 63, "magnetic_order": "ferromagnetic", "kind_of_order_is_decided_in_this_method": false}, "notes_on_the_results": {"notes": ["Part of Th 6d lies far down, among the s bands, which pull its lower mark down to −13.4 eV, and can pull its centre too, which comes out at −5.19 eV, so neither is given as a value.", "Within 1.5 eV of the Fermi level the density of states, per eV and atom and averaged over about 0.1 eV, is highest (1.52) at the upper end of that range. Unaveraged, it is under 0.002, as in a gap or a very light band, from about −1.64 to −0.89 eV.", "The remaining notes are on the crystal's structure and ground state.", "The magnetic order is undecided, since the lowest states are too close to rank with confidence."]}, "run_times": {"this_property": ["Our DFT code, r²SCAN+rVV10 single point with density of states (12 atoms, 324 k-points, 1,734-point k-mesh for the density of states, spin-polarised): 3.3 min on 16 vCPUs (Intel Xeon)."]}}